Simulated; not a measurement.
{"formula": "TlP5", "space_group": "Pmc2_1", "property": "relaxed structure and formation energy", "method": {"name": "r²SCAN", "program": "our DFT code", "known_error": "On compounds other than oxides and halides in our tests, it missed measured formation enthalpies by 0.06 eV per atom and volumes by 1.6% on average. Its competing phases and elements may have used any of our builds. Put on one zero, their energies agreed within 0.13 meV per atom in nine of ten, but about one magnetic run in fifty ended in another state."}, "notes": ["A learned potential took the relaxation's first steps, and DFT finished it. No distortion of lower symmetry was looked for, except any that an order of spins or orbitals brings, so the crystal may be unstable against one.", "The values with spin–orbit coupling rest on a further run, with no atom moved. All the others leave it out. In our tests on six compounds, our DFT code and VASP differed by 0.01 eV per atom on average in the coupling's effect on the formation energy.", "The hull is built from a list of measured and predicted phases of these elements, in the same method. Most of those were relaxed by a learned potential and then loosely by DFT, which in a few left the potential's cell as it was.", "Without spin–orbit coupling, which lowers free atoms of Tl, Pb, Bi and Po, the cohesive energy is too high.", "A label such as Tl1 counts that element's sites, in the structure's order.", "The formation energy is relative to hcp Tl and black P (measured enthalpies usually start from red P or else from white P, which lies higher).", "Our list of phases has no other structure of this formula, so none was compared.", "The gap in r²SCAN is typically 20 to 30% too narrow, by our tests."], "caution": "Some of these results are doubtful; see the notes after them.", "values": {"formation_energy_eV_per_atom": -0.062, "energy_above_hull_meV_per_atom": 0, "cohesive_energy_eV_per_atom": 3.23, "band_gap_eV": 1.4, "gap_is_direct": false, "least_direct_gap_eV": 1.49, "density_g_per_cm3": 4.18, "volume_Å3_per_atom": 23.77, "magnetic_order": "none", "formation_energy_with_spin_orbit_eV_per_atom": -0.041, "band_gap_with_spin_orbit_eV": 1.35, "least_direct_gap_with_spin_orbit_eV": 1.45, "dimensions_of_bonding": 3, "is_polar": true, "nearest_neighbours_Å": {"P–P": 2.14, "Tl–P": 3.02}, "neighbours": {"Tl1": "4 P (1 at 3.02, 1 at 3.10 and 2 at 3.44 Å) [TlP₄, all to one side, with angles of 73, 74, 76 and 142°; 3 more P at 3.63 to 3.65 Å]", "Tl2": "5 P at 3.03 to 3.42 Å [2 more P at 3.66 Å]", "P1, P3 and P6": "3 P at 2.14 to 2.23 Å and 1 Tl at 3.02 to 3.10 Å", "P2": "2 P at 2.14 and 2.17 Å (94° apart) and 2 Tl at 3.42 Å", "P4": "2 P at 2.17 and 2.19 Å (104° apart) and 3 Tl (1 at 3.35 and 2 at 3.44 Å)", "P5": "3 P (1 at 2.19 and 2 at 2.24 Å) and 1 Tl at 3.03 Å", "P7 and P8": "3 P at 2.21 to 2.27 Å"}, "lowest_mixture_of_other_formulas": [{"formula": "TlP15", "space_group": "P-1", "share_of_atoms": 0.615, "formation_energy_eV_per_atom": -0.033, "structure_is_by_analogy": true}, {"formula": "TlP2", "space_group": "P2_1/c", "share_of_atoms": 0.385, "formation_energy_eV_per_atom": -0.07, "structure_is_by_analogy": true}], "energy_above_that_mixture_meV_per_atom": -15}, "measured": ["Measured at an unlisted temperature: a = 6.465 Å, b = 6.925 Å and c = 12.118 Å (Acta Chemica Scandinavica 25, 1327, 1971; COD 1527898). The relaxed volume is 5.1% larger. In the measured cell, the relaxed fractional coordinates put every atom within 0.11 Å of its measured place.", "Measured: volume 22.60 Å³/atom (diffraction)."], "structure": {"cell": {"a": 6.507, "b": 7.106, "c": 12.334}, "sites": [["Tl", "2a", 0, 0.0247, 0], ["Tl", "2b", 0.5, 0.2223, 0.3412], ["P", "2a", 0, 0.3483, 0.8313], ["P", "2a", 0, 0.3521, 0.2992], ["P", "2a", 0, 0.3877, 0.1266], ["P", "2b", 0.5, 0.1805, 0.9817], ["P", "2b", 0.5, 0.352, 0.834], ["P", "2b", 0.5, 0.3851, 0.1125], ["P", "4c", 0.2499, 0.2248, 0.7329], ["P", "4c", 0.2466, 0.4107, 0.5833]], "relaxed_in": "r²SCAN", "before_relaxation": {"source": "a measured one from the Crystallography Open Database", "space_group": "Pmc2_1", "cell": {"a": 6.465, "b": 6.925, "c": 12.118}, "sites": [["Tl", "2a", 0, 0.0141, 0], ["Tl", "2b", 0.5, 0.2214, 0.3409], ["P", "2a", 0, 0.3372, 0.832], ["P", "2a", 0, 0.3548, 0.2971], ["P", "2a", 0, 0.388, 0.1227], ["P", "2b", 0.5, 0.1714, 0.9869], ["P", "2b", 0.5, 0.3435, 0.8322], ["P", "2b", 0.5, 0.3854, 0.1131], ["P", "4c", 0.2489, 0.2146, 0.728], ["P", "4c", 0.249, 0.4037, 0.5791]]}}, "notes_on_the_results": {"notes": ["Its volume ends 5% larger than in the measured structure from which it began, which is beyond the usual error.", "Through its 4 P, Tl1 shares corners with 4 Tl (Tl–P–Tl 76 to 142°). Through its 5 P, Tl2 shares corners with 4 Tl (Tl–P–Tl 76 to 144°).", "The relaxed crystal is itself among the listed phases, one from the Materials Project, and the Materials Project or the COD lists a sample in its space group.", "No moments survive from a start with parallel spins.", "The band gap is indirect, from a point near k = (0.43, 0.1, 0) to the zone-boundary point k = (0, 0.5, 0). The least direct gap lies at a point near k = (0.5, 0.3, 0). Here k is in the reciprocal axes of the conventional cell."]}, "run_times": {"relaxation_and_ground_state": ["Our DFT code, r²SCAN single point, 2 runs (24 atoms, 18 k-points): 9 s and 23 s (spin-polarised) on 4 vCPUs (AMD EPYC).", "Our DFT code, r²SCAN relaxation, 2 runs (24 atoms): 40 s (18 k-points, 9 steps) and 46 s (72 k-points, 2 steps) on 4 vCPUs.", "Our DFT code, r²SCAN single point with band energies, 4 runs (24 atoms, 18 k-points): from 20 s (bands at 17 k-points) to 57 s (bands at 39 k-points) on 4 vCPUs (AMD EPYC), summing to 2.4 min.", "Our DFT code, r²SCAN+SOC single point with band energies (24 atoms, 18 k-points, bands at 15 k-points): 3 s on one H100 GPU.", "Together these used 17 vCPU-minutes and 3 s of an H100."]}}